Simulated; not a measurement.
{"formula": "Ni2NbAl", "space_group": "Fm-3m", "property": "relaxed structure and ground state", "method": {"name": "AM05", "program": "VASP 6.6.1", "in_general": "The crystal is relaxed with density functional theory in VASP, a plane-wave PAW code, using AM05, a GGA functional, with spin. DFT starts from a learned potential's guess (PET-MAD or PET-OMat) where that lies near the starting structure, and from the starting structure too where the guess goes far. A few collinear magnetic orders are tried wherever a moment survives, and the relaxation keeps the starting symmetry unless such an order lowers it. All this is at 0 K, for perfectly ordered crystals, without zero-point energy, spin–orbit coupling, a Hubbard U or long-range dispersion forces. VASP gives the energies, forces and stresses, and our own optimiser moves the atoms and the cell, with the stress corrected for the finite cutoff."}, "structure": {"cell": {"a": 5.922}, "sites": [["Ni", "8c", 0.25, 0.25, 0.25], ["Nb", "4a", 0, 0, 0], ["Al", "4b", 0.5, 0.5, 0.5]], "relaxed_in": "AM05", "starting_structure": "a calculated one from the Materials Project", "before_relaxation": {"space_group": "Fm-3m", "cell": {"a": 5.961}, "sites": [["Ni", "8c", 0.25, 0.25, 0.25], ["Nb", "4a", 0, 0, 0], ["Al", "4b", 0.5, 0.5, 0.5]]}}, "values": {"volume_Å3_per_atom": 12.98, "density_g_per_cm3": 7.59, "formation_energy_eV_per_atom": -0.449, "band_gap_eV": 0.0, "magnetic_order": "none"}, "notes_on_the_results": {"notes": ["Relaxed Ni₂NbAl: space group Fm-3m, 4 atoms in the primitive cell, 12.98 Å³ per atom, 7.59 g/cm³", "Neighbours: Ni has 4 Al at 2.56 Å, 4 Nb at 2.56 Å and 6 Ni at 2.96 Å. Nb has 8 Ni at 2.56 Å and 6 Al at 2.96 Å. Al has 8 Ni at 2.56 Å and 6 Nb at 2.96 Å.", "Formation energy: −0.449 eV per atom, from ferromagnetic fcc Ni (space group Fm-3m), bcc Nb (space group Im-3m) and fcc Al (space group Fm-3m).", "Magnetism: no moments. No lower state came from starting with parallel spins.", "Band gap (AM05): none, so it is a metal. The density of states at the Fermi level, averaged over about 0.1 eV, is 0.57 per eV per atom."]}, "run_times": {"this_calculation": ["VASP, AM05 single point, 3 runs (4 atoms, light settings): from 23 s (432 k-points) to 25 s (5×5×5 k-mesh, spin-polarised) on 16 vCPUs, summing to 72 s.", "The learned potential PET-OMat, finite-difference Hessian to precondition DFT's relaxation, 2 runs (4 atoms): 8 s each on 4 vCPUs (Intel Xeon).", "VASP, AM05 relaxation, 2 runs (4 atoms): 55 s (7×7×7 k-mesh, 2 steps) and 3.0 min (13×13×13 k-mesh, 6 steps) on 16 vCPUs (AMD EPYC).", "VASP, AM05 single point with band energies (4 atoms, 1,024 k-points, bands at 83 k-points): 35 s on 16 vCPUs (AMD EPYC).", "Together these used 92 vCPU-minutes."]}}